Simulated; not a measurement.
{"formula": "Li3LuSb2", "space_group": "P-3m1", "property": "band gap", "method": {"name": "HSE06, without phonons or spin–orbit coupling, but for the values that name the coupling", "program": "dft", "known_error": "In our tests on 27 semiconductors to which it gave under 1 eV, HSE06 missed the measured gap by 0.2 eV on average."}, "notes": ["The change that spin–orbit coupling makes to the gap is from HSE06 made self-consistent with it.", "In our tests on 16 gaps under 4 eV, HSE06 with the coupling was 0.2 eV narrower than measured on average, and it can be 1 eV narrower in an ionic crystal."], "caution": "Some of these results are doubtful; see the notes after them.", "structure": {"cell": {"a": 4.496, "c": 7.077}, "sites": [["Li", "1a", 0, 0, 0], ["Li", "2d", "1/3", "2/3", 0.1489], ["Lu", "1b", 0, 0, 0.5], ["Sb", "2d", "1/3", "2/3", 0.7437]], "relaxed_in": "r²SCAN", "starting_structure": "a calculated one, made by putting other elements into a structure from the Materials Project or the Crystallography Open Database and relaxing it with the learned potential PET-OMat"}, "values": {"band_gap_eV": 0.19, "gap_type": "indirect", "valence_top_at": "Γ", "conduction_bottom_at": "L", "least_direct_gap_eV": 1.45, "least_direct_gap_at": "Γ", "band_gap_with_spin_orbit_eV": 0.0}, "ground_state": {"method": "r²SCAN", "program": "dft", "energy_above_hull_meV_per_atom": 0, "band_gap_eV": 0.05, "band_gap_with_spin_orbit_eV": 0.0, "magnetic_order": "none"}, "notes_on_the_results": {"notes": ["With the coupling, any gap is under 0.05 eV."]}, "run_times": {"this_property": ["HSE06 single point (6 atoms, 144 k-points): 9 s on 16 vCPUs (AMD EPYC).", "HSE06 single point with band energies (6 atoms, 36 k-points, bands at 1 k-point): 10 s on 16 vCPUs (Intel Xeon).", "HSE06+SOC single point with band energies (6 atoms, 36 k-points, bands at 1 k-point): 85 s on 16 vCPUs (Intel Xeon).", "HSE06+SOC single point (6 atoms, 144 k-points): 2.0 min on 16 vCPUs (Intel Xeon).", "Together these used 61 vCPU-minutes."]}}